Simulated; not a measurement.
{"formula": "Ba6SeS5", "space_group": "C2/m", "property": "Bader charges", "method": {"name": "r²SCAN+rVV10, with Bader's analysis of the density", "program": "our DFT code", "known_error": "In our tests on over 100 crystals, our DFT code's and VASP's mean charges of an element differed by 0.01 e in the median, and by about 0.3 e at most, in perchlorates, where our DFT code's match a calculation with all the electrons."}, "notes": ["A Bader charge is not an oxidation state: in a salt it's usually smaller, and in an alloy it also counts how the atoms share the space.", "Our own script averages the atoms' charges, and gives any maximum of the density on a bond between two like atoms of a non-metal or metalloid to those atoms.", "The remaining notes are on the crystal's structure and ground state.", "The gap in r²SCAN+rVV10 is typically 20 to 30% too narrow, by our tests."], "structure": {"cell": {"a": 7.873, "b": 13.637, "c": 7.872, "beta": 109.48}, "sites": [["Ba", "4i", 0.2542, 0, 0.7465], ["Ba", "8j", 0.2465, 0.3306, 0.7478], ["Se", "2a", 0, 0, 0], ["S", "2d", 0, 0.5, 0.5], ["S", "4g", 0, 0.3332, 0], ["S", "4h", 0, 0.1658, 0.5]], "relaxed_in": "r²SCAN+rVV10", "starting_structure": "a calculated one from the Alexandria database"}, "values": {"mean_charges_e": {"Ba": 1.46, "Se": -1.43, "S": -1.47}, "mean_basin_volumes_Å3": {"Ba": 27.9, "Se": 41.8, "S": 37.9}}, "ground_state": {"method": "r²SCAN+rVV10", "program": "our DFT code", "energy_above_hull_meV_per_atom": 3, "magnetic_order": "none"}, "run_times": {"this_property": ["Our DFT code, r²SCAN+rVV10 single point with Bader charges (12 atoms, 96 k-points): 12 s on 16 vCPUs (AMD EPYC)."]}}